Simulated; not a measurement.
{"formula": "Ta3Rh7", "space_group": "C2/m", "property": "orbital make-up of the electronic states", "method": {"name": "r²SCAN, with Löwdin's projections of the states", "program": "our DFT code", "known_error": "In our tests on 61 crystals, our DFT code and VASP agreed within 0.05 eV on a centre and 1 point on a share nine times in ten, but another choice of orbitals often changes a share by 10 to 60% of itself, and typically moves a centre by 0.1 eV, or by 0.3 for an early metal's d and 0.7 for a metal's p."}, "notes": ["Our DFT code projects the states on free atoms' orbitals, made orthogonal by Löwdin's method, and our own script averages over energy, so counts and shares are approximate.", "A shell's centre is the mean energy of the middle 80% of its filled states, over all its element's atoms, and its marks are the means around their 10% and 90% points. Its count includes its share of the bonds, so a formally empty shell has one too.", "Energies are from the Fermi level, and states are counted down to −12 eV, or −17 for Ta 5d. A shell may have gaps between its marks, so its centre is a mean and needn't be a level. Weight in a distant band can pull a mark far out, and the centre too.", "Densities of states are of both spins, and are converged to about 5%, except beside narrow peaks and in dips. Those at the Fermi level are averaged over about 0.1 eV, so beside a steep edge they take in its tail.", "The rest of the states lies in shells that aren't named, such as most elements' outer s, or in no orbital, as between the atoms. Most metals' empty p shells aren't projected on, so their neighbours' counts and shares take in part of that weight.", "These states are calculated without spin–orbit coupling, which would split Ta 5d."], "structure": {"cell": {"a": 14.17, "b": 3.897, "c": 5.483, "beta": 103.08}, "sites": [["Ta", "2a", 0, 0, 0], ["Ta", "4i", 0.1914, 0, 0.6236], ["Rh", "2c", 0, 0, 0.5], ["Rh", "4i", 0.203, 0, 0.1201], ["Rh", "4i", 0.3976, 0, 0.6856], ["Rh", "4i", 0.4023, 0, 0.1919]], "relaxed_in": "r²SCAN", "starting_structure": "a calculated one from the Alexandria database"}, "values": {"filled_shells": {"Ta 5d": {"electrons_per_atom": 3.7, "centre_eV": -3.33, "lower_mark_eV": -5.5, "upper_mark_eV": -0.9}, "Rh 4d": {"electrons_per_atom": 8.2, "centre_eV": -3.1, "lower_mark_eV": -5.3, "upper_mark_eV": -1.0}}, "states_at_the_fermi_level_per_eV_per_atom": 0.66, "mean_states_per_eV_per_atom_in_ranges_from_the_fermi_level": {"−1.5 to 0 eV": 0.91, "−0.3 to 0 eV": 0.63, "0 to 0.3 eV": 0.59, "0 to 1.5 eV": 0.61}, "shares_at_the_fermi_level_percent": {"Rh 4d": 72, "Ta 5d": 18, "the rest": 10}, "states_at_the_fermi_level_per_eV_per_atom_of_its_element": {"Ta 5d": 0.39, "Rh 4d": 0.68}}, "ground_state": {"method": "r²SCAN", "program": "our DFT code", "energy_above_hull_meV_per_atom": 19, "magnetic_order": "none"}, "notes_on_the_results": {"notes": ["Within 1.5 eV of the Fermi level the density of states, per eV and atom and averaged over about 0.1 eV, is highest (1.31) at −1.10 eV. Within 1.5 eV of the Fermi level it is lowest (0.41) at +0.40 eV."]}, "run_times": {"this_property": ["Our DFT code, r²SCAN single point with density of states (10 atoms, 700 k-points, 3,888-point k-mesh for the density of states): 96 s on 16 vCPUs (AMD EPYC)."]}}